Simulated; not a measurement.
{"formula": "UPtSn", "space_group": "F-43m", "property": "plasma frequency and Fermi velocity", "method": {"name": "r²SCAN", "program": "The DFT code and BoltzTraP2 26.3.1", "known_error": "In our tests on 28 metals, its plasma frequencies missed the measured ones by 13% in the median and were mostly too high, most of all in the magnets Fe and FeSn, at 1.7 and 2.6 times the measured."}, "notes": ["BoltzTraP2 interpolated the bands from 180 irreducible k-points. The sums over the Fermi surface are at 300 K, without spin–orbit coupling, averaged over magnetic domains. The plasma frequency is Drude's, unscreened. All electrons are taken to have one mean free path λ, which isn't calculated. Correlations that make electrons heavier are left out.", "In reality an actinide's 5f bands are much changed by spin–orbit coupling and by correlation, which are left out, so these figures are only a rough guide wherever those bands reach the Fermi level.", "These are the figures of the magnetic order that is given, and can change much with that order.", "The remaining notes are on the crystal's structure and ground state.", "A partly filled 5f shell has several states in r²SCAN, and a calculation can end in one that is up to 0.1 eV per atom above the lowest, with another gap and another ranking of the magnetic orders. In our tests, r²SCAN's volumes for metals with moments on uranium ran from 4% too small to 7% too large.", "DFT can miss strong correlation in the 5f bands of uranium, so the real states at the Fermi level may be quite different.", "r²SCAN can give a metal moments that are too large, or that the real one lacks, and can choose the wrong order."], "caution": "The crystal's structure or ground state is in some doubt; see the notes after the results.", "values": {"plasma_frequency_eV": 0.59, "rms_fermi_velocity_1e5_m_per_s": 1.19, "resistivity_times_mean_free_path_1e-16_ohm_m2": 246}, "structure": {"cell": {"a": 6.665}, "sites": [["U", "4a", 0, 0, 0], ["Pt", "4c", 0.25, 0.25, 0.25], ["Sn", "4b", 0.5, 0.5, 0.5]], "relaxed_in": "r²SCAN", "starting_structure": "a measured one from the Crystallography Open Database"}, "ground_state": {"method": "r²SCAN", "program": "dft", "energy_above_hull_meV_per_atom": 0, "magnetic_order": "antiferromagnetic"}, "notes_on_the_results": {"notes": ["On their own k-mesh, these sums have 0.23 states per eV and atom at the Fermi level.", "The remaining notes are on the crystal's structure and ground state.", "The ground state's moments on uranium are the spins alone, without the orbital moments that spin–orbit coupling brings. The real moments on uranium, and their order, may be quite different, and in many such metals they vanish.", "In its magnetic order, a distortion strains the crystal by up to 0.3%, which is averaged out in the structure that is given.", "Spin–orbit coupling takes the ground state's density of states at the Fermi level from 0.31 to 0.00 per eV per atom."]}, "run_times": {"this_property": ["r²SCAN single point with band energies, 5 runs (12 atoms, 288 k-points, spin-polarised): from 59 s (bands at 30 k-points) to 4.8 min (bands at 320 k-points) on 16 vCPUs (AMD EPYC), summing to 12 min.", "BoltzTraP2, band interpolation and Boltzmann transport, 3 runs (12 atoms, 24 bands): from 4 s (30 irreducible k-points) to 4 s (180 irreducible k-points) on 4 vCPUs (AMD EPYC), summing to 12 s.", "Together these used 3.2 vCPU-hours."]}}